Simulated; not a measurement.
{"material": "amorphous Sc₂O₃ on InGaSb₂", "family": "amorphous insulators on silicon, germanium and other cubic channels", "design": {"channel": "InGaSb2", "host": "Sc", "guest": null, "share": 0.1, "nitrogen": 0}, "what": "one periodic stack of amorphous Sc₂O₃ and InGaSb₂(001), with two interfaces", "formula": "Ga24In24Sc70O117Sb40", "method": "A stack is periodic, with two abrupt interfaces on InGaSb₂(001), and has no native oxide, interlayer, hydrogen or fixed charge. Both of the channel's faces end in Ga and In. The insulator has just enough extra anions to take the electrons of the faces' cut bonds. The channel is an unstrained, ordered cell of eight atoms, and not a random alloy. The insulator was melted and quenched between the faces by the learned potential PET-MAD, with every mass set to 25 u, under restraints that keep the channel whole, its back bonds free of anions, the anions apart and the film unpolarised. Then r²SCAN relaxed it for up to about eight steps at one k-point, with the channel's inner planes held, and lined up the two sides by the potentials at their atoms. The insulator's edges are medians over 6 cells of the glass alone, which PET-MAD quenched and r²SCAN relaxed. They are from PBE0 with 1/ε∞ of exact exchange, in one snapshot of PET-MAD's zero-point and 300 K vibrations. The channel's edges are HSE06's at r²SCAN's lattice, with the valence edge raised as spin–orbit coupling raises r²SCAN's. The code is our DFT code, but for the channel's lattice and spin–orbit shift and the glass's ε∞, which are VASP's.", "check_against_measurements": {"summary": "This method failed its check, against internal photoemission from one group on 12 channels and photoemission from seven groups on silicon. Between channels, a change in the insulator's conduction edge over the channel's valence edge was 0.68 eV off (root mean square), where 0.5 was allowed and predicting no change gives 0.70. A change of insulator was 0.69 eV off for electrons, against 0.64, and 0.87 for holes, against 0.92. Without silica, both were about twice as far off as predicting no change. Against internal photoemission, the conduction edges of insulators other than silica lay 0.5 eV too low on silicon, on average, and 0.5 eV too high on germanium. Barriers for holes were 0.7 eV too high on average, and Al₂O₃'s and HfO₂'s on silicon 0.9 to 2.3 eV too high. Nine of the alloy channels weren't compared, SiGe among them. The channel's gap, which the barrier for electrons subtracts, is unchecked, as are the density, the permittivity and the bonds.", "properties": {}}, "caveats": ["The potential feels no long-range field, and it sets where the ions near the interface end up, and so the interface's dipole. Melting eight pairs again in r²SCAN moved their mean barriers by up to 0.7 eV, and the standard errors leave that out.", "A stack has a gap if r²SCAN gives it over 0.3 eV at its one k-point. The others are averaged in, and the mean is unsound if they are the majority.", "By our own rule, a cell is partly crystallised if its cations' strongest Bragg peak is over half a perfect crystal's. Glassy ones have 0.15 to 0.4 of it, and some lie between.", "The hybrid's gaps of these glasses can miss those of real films by about 2 eV either way. Silica's is 9.9 eV against a measured 8.9 (Afanas'ev and Stesmans, 2000)."], "caution": "Some of these results are doubtful; see the notes after them.", "this_stack": {"electron_barrier_ev": 3.465, "hole_barrier_ev": 2.192, "r2scan_gap_at_one_k_point_ev": 0.915}, "mean_of_all_stacks": {"electron_barrier_ev": 2.863, "hole_barrier_ev": 2.794, "percent_with_a_gap": 90.0}, "partly_crystallised": false, "strongest_bragg_peak_of_the_cations": 0.239, "mean_atom_of_the_channel_faces": {"bonds_to_insulator_anions": 1.75, "bonds_to_insulator_cations": 0.062, "bonds_along_the_face": 0.0, "share_with_under_four_bonds": 0.25}, "largest_force_left_ev_angstrom": 0.099, "quench_ps": 13.8, "structure_from_learned_potential": {"lattice_angstrom": [[12.697, 0.0, 0.0], [0.0, 12.697, 0.0], [0.0, 0.0, 34.402]], "sites_fractional": [["Ga", 0.9874, 0.9437, 0.469], ["In", 0.2915, 0.2998, 0.4776], ["Ga", 0.0181, 0.5542, 0.4649], ["In", 0.2277, 0.7326, 0.4459], ["Ga", 0.4938, 0.0033, 0.4387], ["In", 0.7764, 0.2893, 0.465], ["Ga", 0.4849, 0.5191, 0.4661], ["In", 0.7098, 0.6988, 0.4642], ["Sb", 0.119, 0.3845, 0.4275], ["Sb", 0.3782, 0.1586, 0.4146], ["Sb", 0.1113, 0.887, 0.4103], ["Sb", 0.3867, 0.6224, 0.4096], ["Sb", 0.6122, 0.3846, 0.421], ["Sb", 0.8929, 0.1228, 0.4267], ["Sb", 0.6304, 0.8652, 0.4135], ["Sb", 0.8772, 0.6281, 0.4145], ["Ga", 0.0044, 0.2516, 0.3752], ["In", 0.2569, 0.0113, 0.369], ["Ga", 0.9974, 0.7521, 0.3684], ["In", 0.2425, 0.4915, 0.3705], ["Ga", 0.5078, 0.259, 0.3683], ["In", 0.7615, 0.0102, 0.3715], ["Ga", 0.5035, 0.7524, 0.3674], ["In", 0.7487, 0.4967, 0.3693], ["Sb", 0.1164, 0.125, 0.323], ["Sb", 0.3836, 0.375, 0.323], ["Sb", 0.1164, 0.625, 0.323], ["Sb", 0.3836, 0.875, 0.323], ["Sb", 0.6164, 0.125, 0.323], ["Sb", 0.8836, 0.375, 0.323], ["Sb", 0.6164, 0.625, 0.323], ["Sb", 0.8836, 0.875, 0.323], ["Ga", 0.0, 0.0, 0.2768], ["In", 0.25, 0.25, 0.2768], ["Ga", 0.0, 0.5, 0.2768], ["In", 0.25, 0.75, 0.2768], ["Ga", 0.5, 0.0, 0.2768], ["In", 0.75, 0.25, 0.2768], ["Ga", 0.5, 0.5, 0.2768], ["In", 0.75, 0.75, 0.2768], ["Sb", 0.1164, 0.375, 0.2307], ["Sb", 0.3836, 0.125, 0.2307], ["Sb", 0.1164, 0.875, 0.2307], ["Sb", 0.3836, 0.625, 0.2307], ["Sb", 0.6164, 0.375, 0.2307], ["Sb", 0.8836, 0.125, 0.2307], ["Sb", 0.6164, 0.875, 0.2307], ["Sb", 0.8836, 0.625, 0.2307], ["Ga", 0.0, 0.25, 0.1845], ["In", 0.25, 0.0, 0.1845], ["Ga", 0.0, 0.75, 0.1845], ["In", 0.25, 0.5, 0.1845], ["Ga", 0.5, 0.25, 0.1845], ["In", 0.75, 0.0, 0.1845], ["Ga", 0.5, 0.75, 0.1845], ["In", 0.75, 0.5, 0.1845], ["Sb", 0.1164, 0.125, 0.1384], ["Sb", 0.3836, 0.375, 0.1384], ["Sb", 0.1164, 0.625, 0.1384], ["Sb", 0.3836, 0.875, 0.1384], ["Sb", 0.6164, 0.125, 0.1384], ["Sb", 0.8836, 0.375, 0.1384], ["Sb", 0.6164, 0.625, 0.1384], ["Sb", 0.8836, 0.875, 0.1384], ["Ga", 0.006, 0.9914, 0.0902], ["In", 0.2469, 0.253, 0.0926], ["Ga", 0.0057, 0.4974, 0.0892], ["In", 0.25, 0.7491, 0.0883], ["Ga", 0.5033, 0.9947, 0.0923], ["In", 0.7559, 0.2475, 0.0923], ["Ga", 0.4938, 0.508, 0.0931], ["In", 0.7511, 0.7532, 0.0908], ["Sb", 0.1343, 0.3806, 0.038], ["Sb", 0.3707, 0.1093, 0.0519], ["Sb", 0.1035, 0.8575, 0.0396], ["Sb", 0.3983, 0.6335, 0.0396], ["Sb", 0.612, 0.3751, 0.0528], ["Sb", 0.8928, 0.1255, 0.0449], ["Sb", 0.6271, 0.8816, 0.0411], ["Sb", 0.8969, 0.6417, 0.0414], ["Ga", 0.0579, 0.2037, 0.0056], ["In", 0.2289, 0.0029, 0.0014], ["Ga", 0.9467, 0.7767, 0.9797], ["In", 0.3148, 0.4682, 0.9942], ["Ga", 0.4937, 0.2363, 0.0142], ["In", 0.774, 0.9969, 0.9939], ["Ga", 0.5404, 0.7476, 0.9885], ["In", 0.713, 0.5453, 0.0206], ["O", 0.8942, 0.9841, 0.6195], ["O", 0.9609, 0.5395, 0.5145], ["O", 0.4062, 0.4904, 0.7717], ["Sc", 0.8922, 0.3013, 0.5632], ["O", 0.1635, 0.1406, 0.8548], ["O", 0.989, 0.7519, 0.8425], ["O", 0.4191, 0.711, 0.6373], ["Sc", 0.2541, 0.0308, 0.824], ["Sc", 0.4764, 0.5502, 0.6315], ["O", 0.5292, 0.428, 0.9257], ["Sc", 0.3856, 0.3195, 0.6225], ["O", 0.529, 0.398, 0.6293], ["O", 0.0549, 0.2784, 0.8009], ["Sc", 0.5979, 0.3528, 0.8799], ["Sc", 0.617, 0.6203, 0.7134], ["O", 0.7186, 0.7855, 0.9033], ["O", 0.309, 0.94, 0.5567], ["O", 0.6854, 0.2605, 0.7376], ["O", 0.6315, 0.6316, 0.9792], ["O", 0.5717, 0.6177, 0.4904], ["O", 0.7707, 0.0903, 0.7664], ["O", 0.3466, 0.3436, 0.6818], ["O", 0.4389, 0.5629, 0.6933], ["Sc", 0.1694, 0.346, 0.6724], ["O", 0.1525, 0.9109, 0.7358], ["O", 0.7911, 0.8784, 0.7816], ["O", 0.5441, 0.7667, 0.7013], ["O", 0.1005, 0.0228, 0.6678], ["Sc", 0.9666, 0.2354, 0.7021], ["Sc", 0.6218, 0.5482, 0.9264], ["Sc", 0.8119, 0.5187, 0.5407], ["O", 0.5915, 0.8814, 0.7628], ["O", 0.989, 0.0835, 0.7293], ["Sc", 0.6814, 0.9895, 0.8005], ["O", 0.8561, 0.1335, 0.6749], ["Sc", 0.3785, 0.7063, 0.6943], ["Sc", 0.4238, 0.9372, 0.9149], ["O", 0.759, 0.704, 0.7248], ["O", 0.8603, 0.7401, 0.59], ["Sc", 0.9069, 0.7348, 0.6994], ["Sc", 0.1326, 0.5909, 0.7215], ["Sc", 0.0127, 0.1586, 0.8359], ["Sc", 0.9269, 0.3761, 0.7942], ["Sc", 0.2128, 0.5952, 0.6298], ["O", 0.0225, 0.8145, 0.6622], ["Sc", 0.7498, 0.3965, 0.7246], ["Sc", 0.7183, 0.9442, 0.8884], ["O", 0.1257, 0.2457, 0.715], ["O", 0.8507, 0.9191, 0.549], ["O", 0.139, 0.0882, 0.5801], ["Sc", 0.9006, 0.9909, 0.765], ["O", 0.7107, 0.5336, 0.5853], ["Sc", 0.1753, 0.8572, 0.6817], ["Sc", 0.2213, 0.0717, 0.6369], ["O", 0.9091, 0.4556, 0.585], ["O", 0.2669, 0.232, 0.915], ["Sc", 0.2128, 0.0817, 0.9128], ["Sc", 0.4849, 0.92, 0.714], ["Sc", 0.9556, 0.0031, 0.9228], ["O", 0.1161, 0.1115, 0.9718], ["O", 0.485, 0.9179, 0.6468], ["O", 0.6792, 0.0201, 0.6046], ["O", 0.593, 0.6757, 0.8389], ["O", 0.3397, 0.847, 0.7152], ["O", 0.7688, 0.0509, 0.9343], ["O", 0.9041, 0.3414, 0.7372], ["O", 0.7018, 0.487, 0.8815], ["Sc", 0.7573, 0.6559, 0.6243], ["Sc", 0.0566, 0.4857, 0.557], ["O", 0.12, 0.6474, 0.4781], ["O", 0.2201, 0.663, 0.7631], ["O", 0.8113, 0.3656, 0.5163], ["Sc", 0.4778, 0.8805, 0.8122], ["O", 0.3022, 0.99, 0.9489], ["O", 0.6599, 0.1789, 0.6562], ["O", 0.3288, 0.3289, 0.5659], ["O", 0.6137, 0.6199, 0.7723], ["O", 0.3248, 0.4892, 0.6175], ["O", 0.2361, 0.1355, 0.7738], ["O", 0.3828, 0.1938, 0.8267], ["O", 0.7659, 0.2882, 0.5983], ["O", 0.6445, 0.9883, 0.6935], ["O", 0.4097, 0.7553, 0.7877], ["Sc", 0.7844, 0.137, 0.6192], ["Sc", 0.4985, 0.1238, 0.8592], ["O", 0.5638, 0.0169, 0.904], ["O", 0.1839, 0.8921, 0.8203], ["O", 0.9028, 0.832, 0.4755], ["Sc", 0.4523, 0.4238, 0.7206], ["O", 0.1785, 0.452, 0.7466], ["O", 0.0544, 0.994, 0.5129], ["O", 0.5033, 0.8214, 0.946], ["O", 0.9891, 0.0154, 0.8135], ["Sc", 0.7189, 0.2448, 0.7945], ["O", 0.2645, 0.3681, 0.8118], ["O", 0.7376, 0.8098, 0.6556], ["Sc", 0.7695, 0.8874, 0.6], ["Sc", 0.4405, 0.3548, 0.8094], ["O", 0.9547, 0.141, 0.8921], ["O", 0.5907, 0.2576, 0.8296], ["O", 0.4369, 0.1691, 0.6381], ["O", 0.2048, 0.5388, 0.5445], ["O", 0.3957, 0.3651, 0.8705], ["Sc", 0.3952, 0.8627, 0.5188], ["O", 0.9026, 0.6312, 0.654], ["Sc", 0.5628, 0.0585, 0.6417], ["O", 0.2221, 0.2493, 0.6273], ["O", 0.4302, 0.2767, 0.7524], ["O", 0.2178, 0.6894, 0.6797], ["O", 0.0103, 0.3272, 0.6564], ["Sc", 0.474, 0.6166, 0.8053], ["Sc", 0.5781, 0.6675, 0.5515], ["Sc", 0.8093, 0.1822, 0.8788], ["O", 0.0936, 0.967, 0.9001], ["O", 0.3138, 0.4687, 0.9345], ["O", 0.7586, 0.4101, 0.7895], ["O", 0.6554, 0.7592, 0.5908], ["O", 0.3913, 0.4353, 0.4944], ["Sc", 0.9504, 0.9885, 0.6739], ["O", 0.7291, 0.0709, 0.8507], ["Sc", 0.9542, 0.4736, 0.6448], ["O", 0.9115, 0.9163, 0.9734], ["O", 0.8018, 0.6581, 0.8224], ["O", 0.3409, 0.5793, 0.8397], ["Sc", 0.1524, 0.071, 0.727], ["O", 0.7966, 0.4346, 0.6667], ["Sc", 0.4169, 0.1192, 0.774], ["O", 0.3594, 0.9645, 0.7859], ["O", 0.0654, 0.579, 0.6051], ["Sc", 0.6902, 0.752, 0.7972], ["Sc", 0.0021, 0.7253, 0.6122], ["Sc", 0.1879, 0.2484, 0.5695], ["Sc", 0.3938, 0.3181, 0.9298], ["Sc", 0.6897, 0.4032, 0.6245], ["O", 0.5042, 0.6284, 0.9074], ["O", 0.2578, 0.9173, 0.6372], ["O", 0.8933, 0.1483, 0.5688], ["O", 0.6193, 0.6165, 0.6512], ["Sc", 0.6888, 0.5309, 0.8248], ["O", 0.5327, 0.05, 0.8084], ["O", 0.3447, 0.0391, 0.8755], ["Sc", 0.3477, 0.8295, 0.6034], ["Sc", 0.7143, 0.1291, 0.7069], ["O", 0.9875, 0.5109, 0.8075], ["Sc", 0.2017, 0.0339, 0.5318], ["O", 0.9383, 0.7119, 0.934], ["O", 0.4674, 0.7818, 0.5581], ["Sc", 0.8678, 0.7483, 0.8849], ["O", 0.4797, 0.5604, 0.5701], ["O", 0.2368, 0.1821, 0.5159], ["O", 0.5079, 0.2199, 0.9072], ["Sc", 0.9498, 0.6534, 0.7987], ["Sc", 0.5645, 0.7624, 0.8864], ["O", 0.4476, 0.9715, 0.4848], ["O", 0.7097, 0.264, 0.9091], ["Sc", 0.2629, 0.8252, 0.7708], ["O", 0.6078, 0.4595, 0.7172], ["Sc", 0.1799, 0.2981, 0.7682], ["Sc", 0.6264, 0.1458, 0.9356], ["Sc", 0.9655, 0.0166, 0.5664], ["O", 0.8748, 0.8982, 0.7133], ["Sc", 0.8939, 0.7786, 0.5304], ["Sc", 0.3495, 0.4797, 0.5537], ["O", 0.06, 0.329, 0.5561], ["Sc", 0.2681, 0.2666, 0.8575], ["O", 0.5927, 0.1582, 0.9895], ["O", 0.7673, 0.6674, 0.5196], ["O", 0.2758, 0.0995, 0.691], ["O", 0.886, 0.9087, 0.8838], ["Sc", 0.1755, 0.6984, 0.5371], ["Sc", 0.5717, 0.7849, 0.6422], ["Sc", 0.3993, 0.521, 0.8887], ["O", 0.4402, 0.8457, 0.8682], ["O", 0.2761, 0.7747, 0.5013], ["O", 0.9952, 0.6636, 0.7391], ["O", 0.234, 0.7215, 0.5921], ["O", 0.6394, 0.8743, 0.8396], ["Sc", 0.3959, 0.1909, 0.6941], ["O", 0.5418, 0.466, 0.832], ["O", 0.121, 0.5005, 0.6702], ["Sc", 0.7151, 0.8581, 0.7165], ["O", 0.8594, 0.2482, 0.8283], ["Sc", 0.2591, 0.5253, 0.7925], ["Sc", 0.0464, 0.8966, 0.8485], ["O", 0.3982, 0.3216, 0.9888], ["O", 0.0405, 0.7653, 0.5541], ["O", 0.4771, 0.0785, 0.7219]]}, "structure_after_r2scan": {"lattice_angstrom": [[12.697, 0.0, 0.0], [0.0, 12.697, 0.0], [0.0, 0.0, 34.402]], "sites_fractional": [["Ga", 0.9782, 0.9367, 0.4689], ["In", 0.2871, 0.2885, 0.4807], ["Ga", 0.0123, 0.5485, 0.4651], ["In", 0.2169, 0.734, 0.4473], ["Ga", 0.4912, 0.9992, 0.4388], ["In", 0.7705, 0.2846, 0.4646], ["Ga", 0.4779, 0.5069, 0.4651], ["In", 0.7006, 0.6895, 0.4634], ["Sb", 0.1185, 0.3795, 0.4285], ["Sb", 0.3779, 0.1566, 0.4155], ["Sb", 0.1046, 0.8864, 0.4095], ["Sb", 0.3801, 0.6257, 0.412], ["Sb", 0.609, 0.3803, 0.4199], ["Sb", 0.8906, 0.1228, 0.4266], ["Sb", 0.6268, 0.8612, 0.4139], ["Sb", 0.8735, 0.6288, 0.415], ["Ga", 0.004, 0.2521, 0.3756], ["In", 0.2553, 0.01, 0.3698], ["Ga", 0.9944, 0.7495, 0.3679], ["In", 0.2414, 0.4908, 0.3717], ["Ga", 0.5056, 0.2563, 0.3679], ["In", 0.7595, 0.0084, 0.3724], ["Ga", 0.5002, 0.7499, 0.3677], ["In", 0.7484, 0.4959, 0.3696], ["Sb", 0.1164, 0.125, 0.323], ["Sb", 0.3836, 0.375, 0.323], ["Sb", 0.1164, 0.625, 0.323], ["Sb", 0.3836, 0.875, 0.323], ["Sb", 0.6164, 0.125, 0.323], ["Sb", 0.8836, 0.375, 0.323], ["Sb", 0.6164, 0.625, 0.323], ["Sb", 0.8836, 0.875, 0.323], ["Ga", 0.0, 0.0, 0.2768], ["In", 0.25, 0.25, 0.2768], ["Ga", 0.0, 0.5, 0.2768], ["In", 0.25, 0.75, 0.2768], ["Ga", 0.5, 0.0, 0.2768], ["In", 0.75, 0.25, 0.2768], ["Ga", 0.5, 0.5, 0.2768], ["In", 0.75, 0.75, 0.2768], ["Sb", 0.1164, 0.375, 0.2307], ["Sb", 0.3836, 0.125, 0.2307], ["Sb", 0.1164, 0.875, 0.2307], ["Sb", 0.3836, 0.625, 0.2307], ["Sb", 0.6164, 0.375, 0.2307], ["Sb", 0.8836, 0.125, 0.2307], ["Sb", 0.6164, 0.875, 0.2307], ["Sb", 0.8836, 0.625, 0.2307], ["Ga", 0.0, 0.25, 0.1845], ["In", 0.25, 0.0, 0.1845], ["Ga", 0.0, 0.75, 0.1845], ["In", 0.25, 0.5, 0.1845], ["Ga", 0.5, 0.25, 0.1845], ["In", 0.75, 0.0, 0.1845], ["Ga", 0.5, 0.75, 0.1845], ["In", 0.75, 0.5, 0.1845], ["Sb", 0.1164, 0.125, 0.1384], ["Sb", 0.3836, 0.375, 0.1384], ["Sb", 0.1164, 0.625, 0.1384], ["Sb", 0.3836, 0.875, 0.1384], ["Sb", 0.6164, 0.125, 0.1384], ["Sb", 0.8836, 0.375, 0.1384], ["Sb", 0.6164, 0.625, 0.1384], ["Sb", 0.8836, 0.875, 0.1384], ["Ga", 0.004, 0.9923, 0.0903], ["In", 0.2467, 0.2526, 0.0925], ["Ga", 0.0052, 0.4964, 0.0898], ["In", 0.2513, 0.7463, 0.0882], ["Ga", 0.505, 0.9913, 0.0922], ["In", 0.7559, 0.2475, 0.0926], ["Ga", 0.4958, 0.506, 0.0927], ["In", 0.7505, 0.7532, 0.0908], ["Sb", 0.13, 0.3777, 0.0383], ["Sb", 0.3719, 0.1077, 0.0527], ["Sb", 0.1037, 0.8588, 0.0404], ["Sb", 0.3954, 0.6266, 0.0392], ["Sb", 0.6115, 0.3714, 0.0517], ["Sb", 0.887, 0.122, 0.0448], ["Sb", 0.6214, 0.8747, 0.0402], ["Sb", 0.8965, 0.638, 0.0428], ["Ga", 0.0526, 0.2004, 0.007], ["In", 0.2289, 0.0057, 0.0023], ["Ga", 0.9526, 0.782, 0.9842], ["In", 0.3091, 0.4604, 0.9941], ["Ga", 0.4922, 0.2342, 0.0136], ["In", 0.765, 0.9948, 0.9946], ["Ga", 0.5354, 0.7336, 0.9882], ["In", 0.7163, 0.5392, 0.0196], ["O", 0.8797, 0.9696, 0.619], ["O", 0.9519, 0.5336, 0.514], ["O", 0.3882, 0.4808, 0.7715], ["Sc", 0.8803, 0.2928, 0.5642], ["O", 0.151, 0.1274, 0.8543], ["O", 0.9711, 0.7391, 0.8446], ["O", 0.4041, 0.7006, 0.6356], ["Sc", 0.2402, 0.0208, 0.8225], ["Sc", 0.4606, 0.54, 0.6304], ["O", 0.5157, 0.4146, 0.9247], ["Sc", 0.3687, 0.3088, 0.6218], ["O", 0.5119, 0.3874, 0.6284], ["O", 0.0408, 0.2669, 0.8006], ["Sc", 0.5837, 0.34, 0.8785], ["Sc", 0.5946, 0.6085, 0.7121], ["O", 0.7122, 0.771, 0.9041], ["O", 0.3033, 0.9392, 0.5579], ["O", 0.6692, 0.2477, 0.7358], ["O", 0.6274, 0.6187, 0.9788], ["O", 0.5673, 0.6031, 0.4891], ["O", 0.7489, 0.0752, 0.7655], ["O", 0.331, 0.3328, 0.6813], ["O", 0.4256, 0.557, 0.6937], ["Sc", 0.1508, 0.3356, 0.6721], ["O", 0.1369, 0.9002, 0.7359], ["O", 0.7812, 0.8666, 0.7864], ["O", 0.5262, 0.7641, 0.6995], ["O", 0.0841, 0.0113, 0.6678], ["Sc", 0.9479, 0.2223, 0.7015], ["Sc", 0.6107, 0.5324, 0.9261], ["Sc", 0.8014, 0.5111, 0.5405], ["O", 0.5785, 0.8681, 0.7648], ["O", 0.9709, 0.0703, 0.7288], ["Sc", 0.6676, 0.9756, 0.8022], ["O", 0.8352, 0.1194, 0.6749], ["Sc", 0.3636, 0.6998, 0.692], ["Sc", 0.4146, 0.9219, 0.9158], ["O", 0.7365, 0.6962, 0.7245], ["O", 0.8445, 0.7295, 0.5884], ["Sc", 0.8877, 0.7238, 0.7001], ["Sc", 0.1165, 0.5803, 0.7209], ["Sc", 0.9994, 0.1462, 0.8351], ["Sc", 0.9112, 0.3627, 0.7934], ["Sc", 0.1977, 0.5887, 0.6288], ["O", 0.0037, 0.8051, 0.6636], ["Sc", 0.7327, 0.3853, 0.7241], ["Sc", 0.7065, 0.9319, 0.8891], ["O", 0.1067, 0.2343, 0.7146], ["O", 0.8364, 0.9108, 0.5476], ["O", 0.1243, 0.0765, 0.5798], ["Sc", 0.8811, 0.9785, 0.7651], ["O", 0.6975, 0.5234, 0.5843], ["Sc", 0.158, 0.847, 0.6817], ["Sc", 0.2054, 0.061, 0.6367], ["O", 0.8971, 0.4488, 0.5847], ["O", 0.254, 0.2189, 0.9144], ["Sc", 0.2046, 0.0675, 0.9113], ["Sc", 0.4655, 0.9087, 0.7242], ["Sc", 0.945, 0.9966, 0.9232], ["O", 0.1128, 0.1078, 0.9745], ["O", 0.469, 0.9041, 0.6292], ["O", 0.6664, 0.0117, 0.6027], ["O", 0.5814, 0.6638, 0.8372], ["O", 0.3235, 0.8362, 0.7158], ["O", 0.7563, 0.0406, 0.935], ["O", 0.8866, 0.3283, 0.7366], ["O", 0.6873, 0.4733, 0.8803], ["Sc", 0.7409, 0.6463, 0.623], ["Sc", 0.045, 0.4787, 0.557], ["O", 0.1124, 0.6434, 0.4782], ["O", 0.1999, 0.6529, 0.764], ["O", 0.8015, 0.3587, 0.5163], ["Sc", 0.4624, 0.8691, 0.8152], ["O", 0.2942, 0.9798, 0.9494], ["O", 0.6394, 0.1653, 0.6549], ["O", 0.3119, 0.3195, 0.5635], ["O", 0.5923, 0.6073, 0.7705], ["O", 0.3093, 0.4794, 0.6165], ["O", 0.2217, 0.1243, 0.7731], ["O", 0.3635, 0.1822, 0.8277], ["O", 0.7528, 0.2808, 0.5989], ["O", 0.6124, 0.9732, 0.6906], ["O", 0.3944, 0.7469, 0.7886], ["Sc", 0.7677, 0.1282, 0.6189], ["Sc", 0.4786, 0.1109, 0.8601], ["O", 0.551, 0.0053, 0.9045], ["O", 0.1698, 0.8817, 0.8202], ["O", 0.8959, 0.8235, 0.4741], ["Sc", 0.4334, 0.4146, 0.7201], ["O", 0.1645, 0.441, 0.7453], ["O", 0.0406, 0.9858, 0.5131], ["O", 0.499, 0.8098, 0.9466], ["O", 0.9745, 0.0031, 0.8134], ["Sc", 0.7014, 0.232, 0.7928], ["O", 0.2478, 0.358, 0.8112], ["O", 0.7201, 0.7999, 0.6536], ["Sc", 0.7531, 0.8784, 0.5976], ["Sc", 0.4215, 0.3466, 0.8093], ["O", 0.9419, 0.1322, 0.8917], ["O", 0.5738, 0.2458, 0.8286], ["O", 0.4173, 0.1571, 0.6374], ["O", 0.1916, 0.5352, 0.5441], ["O", 0.3773, 0.3541, 0.8706], ["Sc", 0.3827, 0.8614, 0.5182], ["O", 0.8848, 0.6234, 0.6535], ["Sc", 0.5432, 0.044, 0.6381], ["O", 0.2054, 0.241, 0.6264], ["O", 0.4125, 0.2679, 0.7528], ["O", 0.2019, 0.6792, 0.6794], ["O", 0.9922, 0.3164, 0.6558], ["Sc", 0.4575, 0.6059, 0.8047], ["Sc", 0.564, 0.6554, 0.5495], ["Sc", 0.7968, 0.1711, 0.8775], ["O", 0.0818, 0.9578, 0.9003], ["O", 0.3026, 0.4586, 0.935], ["O", 0.7409, 0.3953, 0.7883], ["O", 0.639, 0.7482, 0.5889], ["O", 0.3833, 0.4264, 0.494], ["Sc", 0.9328, 0.9757, 0.6741], ["O", 0.7203, 0.0551, 0.8514], ["Sc", 0.9379, 0.4646, 0.6446], ["O", 0.906, 0.9173, 0.9762], ["O", 0.7857, 0.6349, 0.8147], ["O", 0.3249, 0.5668, 0.8396], ["Sc", 0.1348, 0.0602, 0.7265], ["O", 0.7814, 0.4266, 0.6662], ["Sc", 0.4027, 0.1129, 0.7749], ["O", 0.3488, 0.953, 0.7844], ["O", 0.0504, 0.5745, 0.6047], ["Sc", 0.6777, 0.7381, 0.7945], ["Sc", 0.984, 0.7183, 0.6129], ["Sc", 0.1715, 0.237, 0.5688], ["Sc", 0.3799, 0.3069, 0.9292], ["Sc", 0.6735, 0.3952, 0.6242], ["O", 0.4953, 0.6153, 0.9075], ["O", 0.2431, 0.9072, 0.638], ["O", 0.8812, 0.1395, 0.5702], ["O", 0.603, 0.6064, 0.6499], ["Sc", 0.6727, 0.518, 0.823], ["O", 0.5174, 0.0379, 0.8099], ["O", 0.3333, 0.0221, 0.8747], ["Sc", 0.3383, 0.8286, 0.6027], ["Sc", 0.6905, 0.1148, 0.7055], ["O", 0.9761, 0.4968, 0.8069], ["Sc", 0.1886, 0.0215, 0.5318], ["O", 0.9409, 0.7139, 0.9394], ["O", 0.4499, 0.7637, 0.5522], ["Sc", 0.8648, 0.7416, 0.8909], ["O", 0.4666, 0.549, 0.5697], ["O", 0.2232, 0.1687, 0.5153], ["O", 0.4937, 0.2084, 0.9071], ["Sc", 0.9367, 0.6393, 0.799], ["Sc", 0.558, 0.748, 0.8855], ["O", 0.442, 0.9668, 0.4842], ["O", 0.6957, 0.2517, 0.9075], ["Sc", 0.2463, 0.8127, 0.7711], ["O", 0.5903, 0.4474, 0.7158], ["Sc", 0.165, 0.2869, 0.7671], ["Sc", 0.6141, 0.1356, 0.9349], ["Sc", 0.9524, 0.007, 0.567], ["O", 0.8508, 0.8876, 0.7132], ["Sc", 0.8827, 0.7705, 0.5298], ["Sc", 0.3342, 0.4726, 0.5537], ["O", 0.0466, 0.3216, 0.5558], ["Sc", 0.2485, 0.2588, 0.8573], ["O", 0.5897, 0.1527, 0.9898], ["O", 0.7583, 0.6595, 0.5184], ["O", 0.2579, 0.0919, 0.6904], ["O", 0.8758, 0.8993, 0.886], ["Sc", 0.1614, 0.698, 0.5383], ["Sc", 0.5542, 0.776, 0.6396], ["Sc", 0.3872, 0.5103, 0.8881], ["O", 0.428, 0.8278, 0.8702], ["O", 0.2477, 0.7944, 0.5021], ["O", 0.9768, 0.6502, 0.7387], ["O", 0.2202, 0.7151, 0.5921], ["O", 0.6232, 0.8625, 0.842], ["Sc", 0.38, 0.1798, 0.6938], ["O", 0.5229, 0.4559, 0.8324], ["O", 0.1034, 0.4904, 0.6693], ["Sc", 0.6918, 0.8458, 0.7114], ["O", 0.8437, 0.2338, 0.8265], ["Sc", 0.2403, 0.5149, 0.7927], ["Sc", 0.0319, 0.885, 0.8487], ["O", 0.3915, 0.3142, 0.9888], ["O", 0.0264, 0.7631, 0.5554], ["O", 0.4594, 0.0684, 0.7233]]}, "definitions": "The barrier for holes is the channel's valence edge less the insulator's, and that for electrons is the insulator's conduction edge less the channel's. By our own rule, the glass's valence edge passes over one filled level for every 20 anions, which in oxides usually puts it 0.2 to 0.7 eV under the highest, and with nitrogen can put it further. Its conduction edge passes over up to as many empty levels that are spread over fewer than ten atoms.", "notes_on_the_results": {"caveats": ["The channel has next to no gap in this calculation, and any that the real one has would lower the barrier for electrons."]}, "run_times": ["r²SCAN and HSE06 on the channel's crystal in our DFT code (8 atoms): 296 s on 16 vCPUs (Intel Xeon).", "melt, quench and vibrations of the glass with PET-MAD, 6 runs (105 atoms): 959 to 2,937 s each on 4 vCPUs (AMD EPYC, Intel Xeon).", "r²SCAN relaxation of the glass in our DFT code, 6 runs (105 atoms): 75 to 466 s each on 16 vCPUs (AMD EPYC, Intel Xeon).", "levels of the glass in our DFT code, once with HSE06 and twice with dielectric-dependent PBE0, 6 runs (105 atoms): 253 to 497 s each on 16 vCPUs (AMD EPYC).", "melt and quench of the insulator on the channel with PET-MAD, 10 runs (275 atoms): 616 to 1,248 s each on 16 vCPUs (AMD EPYC, Intel Xeon).", "r²SCAN relaxation of the stack in our DFT code, 10 runs (275 atoms): 329 to 1,040 s each on 16 vCPUs (AMD EPYC, Intel Xeon)."]}